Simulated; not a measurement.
{"formula": "Rb3AuS2", "space_group": "R-3c", "property": "spin–orbit splittings at the band edges", "method": {"name": "r²SCAN with spin–orbit coupling", "program": "dft", "known_error": "In our tests on 11 semiconductors with no atom heavier than tellurium, r²SCAN's split-off energies were typically 5% under the measured ones (in Carrier and Wei, arXiv:cond-mat/0403409), while its gaps are usually too narrow, and its spin splittings have had only one test against measurement (Sakano et al., arXiv:1205.3005)."}, "notes": ["The bands, and so the gap, were made self-consistent with spin–orbit coupling, with no atom moved.", "The crystal has an inversion, which with time reversal keeps every level twofold, so no band's spins are split.", "The remaining notes are on the crystal's structure and ground state.", "The gap in r²SCAN+rVV10 is typically 20 to 30% too narrow, by our tests."], "values": {"r²SCAN_gap_without_the_coupling_eV": 2.7, "r²SCAN_gap_with_the_coupling_eV": 2.6, "valence_top_at": "Γ", "conduction_bottom_at": "Γ", "valence_spin_splitting_meV": 0, "valence_spin_splitting_coefficient_α_eV_Å": 0, "conduction_spin_splitting_meV": 0, "conduction_spin_splitting_coefficient_α_eV_Å": 0}, "structure": {"cell": {"a": 8.958, "c": 17.973}, "sites": [["Rb", "18e", 0.2836, 0, 0.25], ["Au", "6b", 0, 0, 0], ["S", "12c", 0, 0, 0.1288]], "relaxed_in": "r²SCAN+rVV10", "starting_structure": "a calculated one from the Open Quantum Materials Database"}, "ground_state": {"method": "r²SCAN+rVV10", "program": "dft", "energy_above_hull_meV_per_atom": 0, "magnetic_order": "none"}, "notes_on_the_results": {"notes": ["Without the coupling, neither edge is a threefold level that lies clear of the other bands, so no split-off energy is given."]}, "run_times": {"this_property": ["r²SCAN single point, 2 runs (12 atoms): 7 s (3×3×3 k-mesh) and 15 s (5×5×5 k-mesh) on 4 vCPUs (AMD EPYC).", "r²SCAN single point with band energies, 2 runs (12 atoms, 3×3×3 k-mesh): 8 s (bands at 3 k-points) and 19 s (bands at 42 k-points) on 4 vCPUs.", "r²SCAN+SOC single point with band energies (12 atoms, 3×3×3 k-mesh, with a search for the band edges over many further k-points): 7 s on 16 vCPUs (AMD EPYC).", "Together these used 5.1 vCPU-minutes."]}}